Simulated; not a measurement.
{"material": "amorphous Al₀.₆Si₀.₄O₁.₇ on 4H-SiC", "family": "amorphous insulators on GaN and silicon carbide", "design": {"channel": "4H-SiC", "host": "Al", "guest": "Si", "share": 0.4, "nitrogen": 0}, "what": "one periodic stack of amorphous Al₀.₆Si₀.₄O₁.₇ and 4H-SiC(0001), with two interfaces", "formula": "Al24C120H24O80Si136", "method": "Quenched from the melt with the learned potential PET-MAD, and partly relaxed in r²SCAN with the channel's inner planes held. The barriers use this stack's line-up, HSE06 edges for the channel, and dielectric-dependent PBE0 edges for the vibrating glass. The channel is two mirrored halves, whose backs are capped with hydrogen and face each other across a gap.", "check_against_measurements": {"summary": "Barriers for holes were compared with 18 photoemission values from three groups, mostly of simple oxides on GaN. A change of insulator within one group's values was 0.63 eV off, against 1.03 eV for predicting no change, but among the metal oxides alone it was hardly better than predicting no change. Barriers for electrons failed the same check (1.6 eV off, no better than no change), and oxynitrides, the interface's own dipole and the other properties are unchecked.", "properties": {"barrier for holes": {"bar": "missed, with an error in a change of 0.63 eV, where 0.5 was allowed and predicting no change gives 1.03", "least_change_taken_as_resolved": "0.65 eV"}}, "failed": {"barrier for electrons": "an error in a change of 1.63 eV, against a bar of 0.50 and 1.60 for predicting no change"}}, "caveats": ["The hybrid's gaps of these glasses can miss those of real films by about 2 eV either way. Silica's is 9.9 eV against a measured 8.9 (Afanas'ev and Stesmans, 2000), and MgO's barriers on GaN are 2.3 eV for holes and 0.1 for electrons, against a measured 1.2 and 2.8 (Supardan and colleagues, 2019)."], "caution": "Some of these results are doubtful; see the notes after them.", "against_photoemission": "This very pair wasn't compared. In the check's Al₂O₃ on 4H-SiC, the insulator's conduction edge over the channel's valence edge is 0.82 eV below one group's measured value, and the barrier for holes is 0.71 eV above one group's measured value. This design may miss by another amount.", "quench_ps": 13.8, "barriers_ev": {"electrons": 2.023, "holes": 2.982}, "r2scan_gap_at_one_k_point_ev": 2.309, "largest_force_left_ev_angstrom": 0.031, "structure_from_learned_potential": {"lattice_angstrom": [[9.228, 5.328, 0.0], [-9.228, 5.328, 0.0], [0.0, 0.0, 45.524]], "sites_fractional": [["Si", 0.0014, 0.5027, 0.6036], ["Si", 0.1662, 0.8385, 0.6039], ["Si", 0.0131, 0.0059, 0.6046], ["Si", 0.163, 0.3359, 0.6009], ["Si", 0.3338, 0.6695, 0.6035], ["Si", 0.3358, 0.1798, 0.6007], ["Si", 0.4939, 0.5026, 0.6009], ["Si", 0.666, 0.8376, 0.5954], ["Si", 0.4969, 0.0151, 0.6007], ["Si", 0.6714, 0.3473, 0.6029], ["Si", 0.8295, 0.6669, 0.6031], ["Si", 0.8177, 0.1609, 0.6058], ["C", 0.1683, 0.6718, 0.5896], ["C", 0.3283, 0.006, 0.5879], ["C", 0.1661, 0.1712, 0.587], ["C", 0.3299, 0.5039, 0.587], ["C", 0.5005, 0.8424, 0.5891], ["C", 0.504, 0.3417, 0.5872], ["C", 0.6631, 0.669, 0.5883], ["C", 0.8378, 0.0037, 0.5913], ["C", 0.6671, 0.1758, 0.5881], ["C", 0.8379, 0.5074, 0.5881], ["C", 0.9976, 0.8344, 0.5895], ["C", 0.9912, 0.3293, 0.5902], ["Si", 0.1664, 0.6673, 0.5476], ["Si", 0.3319, 0.0011, 0.5467], ["Si", 0.1665, 0.1669, 0.5464], ["Si", 0.3322, 0.5002, 0.5464], ["Si", 0.4994, 0.8345, 0.5464], ["Si", 0.5007, 0.3344, 0.5464], ["Si", 0.666, 0.6663, 0.546], ["Si", 0.8355, 0.0018, 0.5471], ["Si", 0.6676, 0.1695, 0.5469], ["Si", 0.8348, 0.5014, 0.547], ["Si", 1.0, 0.8332, 0.5475], ["Si", 0.9973, 0.3321, 0.5477], ["C", 0.1667, 0.5, 0.533], ["C", 0.3333, 0.8333, 0.533], ["C", 0.1667, 1.0, 0.533], ["C", 0.3333, 0.3333, 0.533], ["C", 0.5, 0.6667, 0.533], ["C", 0.5, 0.1667, 0.533], ["C", 0.6667, 0.5, 0.533], ["C", 0.8333, 0.8333, 0.533], ["C", 0.6667, 1.0, 0.533], ["C", 0.8333, 0.3333, 0.533], ["C", 0.0, 0.6667, 0.533], ["C", 0.0, 0.1667, 0.533], ["Si", 0.1667, 0.5, 0.4914], ["Si", 0.3333, 0.8333, 0.4914], ["Si", 0.1667, 1.0, 0.4914], ["Si", 0.3333, 0.3333, 0.4914], ["Si", 0.5, 0.6667, 0.4914], ["Si", 0.5, 0.1667, 0.4914], ["Si", 0.6667, 0.5, 0.4914], ["Si", 0.8333, 0.8333, 0.4914], ["Si", 0.6667, 1.0, 0.4914], ["Si", 0.8333, 0.3333, 0.4914], ["Si", 0.0, 0.6667, 0.4914], ["Si", 0.0, 0.1667, 0.4914], ["C", 0.1667, 0.6667, 0.4775], ["C", 0.3333, 0.0, 0.4775], ["C", 0.1667, 0.1667, 0.4775], ["C", 0.3333, 0.5, 0.4775], ["C", 0.5, 0.8333, 0.4775], ["C", 0.5, 0.3333, 0.4775], ["C", 0.6667, 0.6667, 0.4775], ["C", 0.8333, 0.0, 0.4775], ["C", 0.6667, 0.1667, 0.4775], ["C", 0.8333, 0.5, 0.4775], ["C", 0.0, 0.8333, 0.4775], ["C", 0.0, 0.3333, 0.4775], ["Si", 0.1667, 0.6667, 0.436], ["Si", 0.3333, 0.0, 0.436], ["Si", 0.1667, 0.1667, 0.436], ["Si", 0.3333, 0.5, 0.436], ["Si", 0.5, 0.8333, 0.436], ["Si", 0.5, 0.3333, 0.436], ["Si", 0.6667, 0.6667, 0.436], ["Si", 0.8333, 0.0, 0.436], ["Si", 0.6667, 0.1667, 0.436], ["Si", 0.8333, 0.5, 0.436], ["Si", 0.0, 0.8333, 0.436], ["Si", 0.0, 0.3333, 0.436], ["C", 1.0, 0.5, 0.4223], ["C", 0.1667, 0.8333, 0.4223], ["C", 0.0, 0.0, 0.4223], ["C", 0.1667, 0.3333, 0.4223], ["C", 0.3333, 0.6667, 0.4223], ["C", 0.3333, 0.1667, 0.4223], ["C", 0.5, 0.5, 0.4223], ["C", 0.6667, 0.8333, 0.4223], ["C", 0.5, 1.0, 0.4223], ["C", 0.6667, 0.3333, 0.4223], ["C", 0.8333, 0.6667, 0.4223], ["C", 0.8333, 0.1667, 0.4223], ["Si", 1.0, 0.5, 0.3807], ["Si", 0.1667, 0.8333, 0.3807], ["Si", 0.0, 0.0, 0.3807], ["Si", 0.1667, 0.3333, 0.3807], ["Si", 0.3333, 0.6667, 0.3807], ["Si", 0.3333, 0.1667, 0.3807], ["Si", 0.5, 0.5, 0.3807], ["Si", 0.6667, 0.8333, 0.3807], ["Si", 0.5, 1.0, 0.3807], ["Si", 0.6667, 0.3333, 0.3807], ["Si", 0.8333, 0.6667, 0.3807], ["Si", 0.8333, 0.1667, 0.3807], ["C", 0.1667, 0.6667, 0.3669], ["C", 0.3333, 0.0, 0.3669], ["C", 0.1667, 0.1667, 0.3669], ["C", 0.3333, 0.5, 0.3669], ["C", 0.5, 0.8333, 0.3669], ["C", 0.5, 0.3333, 0.3669], ["C", 0.6667, 0.6667, 0.3669], ["C", 0.8333, 0.0, 0.3669], ["C", 0.6667, 0.1667, 0.3669], ["C", 0.8333, 0.5, 0.3669], ["C", 0.0, 0.8333, 0.3669], ["C", 0.0, 0.3333, 0.3669], ["H", 0.1667, 0.6667, 0.3434], ["H", 0.3333, 0.0, 0.3434], ["H", 0.1667, 0.1667, 0.3434], ["H", 0.3333, 0.5, 0.3434], ["H", 0.5, 0.8333, 0.3434], ["H", 0.5, 0.3333, 0.3434], ["H", 0.6667, 0.6667, 0.3434], ["H", 0.8333, 0.0, 0.3434], ["H", 0.6667, 0.1667, 0.3434], ["H", 0.8333, 0.5, 0.3434], ["H", 0.0, 0.8333, 0.3434], ["H", 0.0, 0.3333, 0.3434], ["Si", 0.0053, 0.5034, 0.9979], ["Si", 0.1758, 0.8362, 0.0022], ["Si", 0.0012, 0.0012, 0.0012], ["Si", 0.1711, 0.3299, 1.0], ["Si", 0.3315, 0.6624, 0.0001], ["Si", 0.3337, 0.1653, 0.002], ["Si", 0.4987, 0.4981, 0.0025], ["Si", 0.6652, 0.8273, 0.0009], ["Si", 0.5028, 0.0035, 0.9987], ["Si", 0.67, 0.3428, 0.9991], ["Si", 0.8494, 0.6728, 0.9991], ["Si", 0.8349, 0.1635, 0.9968], ["C", 0.1683, 0.6662, 0.0145], ["C", 0.339, 0.0026, 0.015], ["C", 0.1677, 0.1655, 0.0149], ["C", 0.3339, 0.4983, 0.0149], ["C", 0.5002, 0.8335, 0.0128], ["C", 0.5009, 0.3328, 0.0143], ["C", 0.6723, 0.6635, 0.0131], ["C", 0.8321, 0.9978, 0.0135], ["C", 0.6714, 0.1719, 0.0111], ["C", 0.8386, 0.5021, 0.0132], ["C", 0.0076, 0.8385, 0.0145], ["C", 0.0025, 0.3326, 0.0111], ["Si", 0.1666, 0.6661, 0.0555], ["Si", 0.3343, 0.0003, 0.0559], ["Si", 0.1666, 0.1664, 0.0559], ["Si", 0.333, 0.4996, 0.0559], ["Si", 0.4997, 0.8337, 0.0549], ["Si", 0.5004, 0.3331, 0.0558], ["Si", 0.6682, 0.6661, 0.0552], ["Si", 0.8329, 1.0, 0.0552], ["Si", 0.668, 0.168, 0.0542], ["Si", 0.8344, 0.5003, 0.0549], ["Si", 0.0011, 0.8341, 0.0557], ["Si", 0.0, 0.3333, 0.0541], ["C", 0.1667, 0.5, 0.069], ["C", 0.3333, 0.8333, 0.069], ["C", 0.1667, 1.0, 0.069], ["C", 0.3333, 0.3333, 0.069], ["C", 0.5, 0.6667, 0.069], ["C", 0.5, 0.1667, 0.069], ["C", 0.6667, 0.5, 0.069], ["C", 0.8333, 0.8333, 0.069], ["C", 0.6667, 1.0, 0.069], ["C", 0.8333, 0.3333, 0.069], ["C", 0.0, 0.6667, 0.069], ["C", 0.0, 0.1667, 0.069], ["Si", 0.1667, 0.5, 0.1106], ["Si", 0.3333, 0.8333, 0.1106], ["Si", 0.1667, 1.0, 0.1106], ["Si", 0.3333, 0.3333, 0.1106], ["Si", 0.5, 0.6667, 0.1106], ["Si", 0.5, 0.1667, 0.1106], ["Si", 0.6667, 0.5, 0.1106], ["Si", 0.8333, 0.8333, 0.1106], ["Si", 0.6667, 1.0, 0.1106], ["Si", 0.8333, 0.3333, 0.1106], ["Si", 0.0, 0.6667, 0.1106], ["Si", 0.0, 0.1667, 0.1106], ["C", 0.1667, 0.6667, 0.1245], ["C", 0.3333, 0.0, 0.1245], ["C", 0.1667, 0.1667, 0.1245], ["C", 0.3333, 0.5, 0.1245], ["C", 0.5, 0.8333, 0.1245], ["C", 0.5, 0.3333, 0.1245], ["C", 0.6667, 0.6667, 0.1245], ["C", 0.8333, 0.0, 0.1245], ["C", 0.6667, 0.1667, 0.1245], ["C", 0.8333, 0.5, 0.1245], ["C", 0.0, 0.8333, 0.1245], ["C", 0.0, 0.3333, 0.1245], ["Si", 0.1667, 0.6667, 0.1659], ["Si", 0.3333, 0.0, 0.1659], ["Si", 0.1667, 0.1667, 0.1659], ["Si", 0.3333, 0.5, 0.1659], ["Si", 0.5, 0.8333, 0.1659], ["Si", 0.5, 0.3333, 0.1659], ["Si", 0.6667, 0.6667, 0.1659], ["Si", 0.8333, 0.0, 0.1659], ["Si", 0.6667, 0.1667, 0.1659], ["Si", 0.8333, 0.5, 0.1659], ["Si", 0.0, 0.8333, 0.1659], ["Si", 0.0, 0.3333, 0.1659], ["C", 1.0, 0.5, 0.1796], ["C", 0.1667, 0.8333, 0.1796], ["C", 0.0, 0.0, 0.1796], ["C", 0.1667, 0.3333, 0.1796], ["C", 0.3333, 0.6667, 0.1796], ["C", 0.3333, 0.1667, 0.1796], ["C", 0.5, 0.5, 0.1796], ["C", 0.6667, 0.8333, 0.1796], ["C", 0.5, 1.0, 0.1796], ["C", 0.6667, 0.3333, 0.1796], ["C", 0.8333, 0.6667, 0.1796], ["C", 0.8333, 0.1667, 0.1796], ["Si", 1.0, 0.5, 0.2212], ["Si", 0.1667, 0.8333, 0.2212], ["Si", 0.0, 0.0, 0.2212], ["Si", 0.1667, 0.3333, 0.2212], ["Si", 0.3333, 0.6667, 0.2212], ["Si", 0.3333, 0.1667, 0.2212], ["Si", 0.5, 0.5, 0.2212], ["Si", 0.6667, 0.8333, 0.2212], ["Si", 0.5, 1.0, 0.2212], ["Si", 0.6667, 0.3333, 0.2212], ["Si", 0.8333, 0.6667, 0.2212], ["Si", 0.8333, 0.1667, 0.2212], ["C", 0.1667, 0.6667, 0.2351], ["C", 0.3333, 0.0, 0.2351], ["C", 0.1667, 0.1667, 0.2351], ["C", 0.3333, 0.5, 0.2351], ["C", 0.5, 0.8333, 0.2351], ["C", 0.5, 0.3333, 0.2351], ["C", 0.6667, 0.6667, 0.2351], ["C", 0.8333, 0.0, 0.2351], ["C", 0.6667, 0.1667, 0.2351], ["C", 0.8333, 0.5, 0.2351], ["C", 0.0, 0.8333, 0.2351], ["C", 0.0, 0.3333, 0.2351], ["H", 0.1667, 0.6667, 0.2586], ["H", 0.3333, 0.0, 0.2586], ["H", 0.1667, 0.1667, 0.2586], ["H", 0.3333, 0.5, 0.2586], ["H", 0.5, 0.8333, 0.2586], ["H", 0.5, 0.3333, 0.2586], ["H", 0.6667, 0.6667, 0.2586], ["H", 0.8333, 0.0, 0.2586], ["H", 0.6667, 0.1667, 0.2586], ["H", 0.8333, 0.5, 0.2586], ["H", 0.0, 0.8333, 0.2586], ["H", 0.0, 0.3333, 0.2586], ["O", 0.2931, 0.0656, 0.6799], ["O", 0.6545, 0.2185, 0.7841], ["O", 0.2626, 0.4043, 0.9125], ["O", 0.9161, 0.491, 0.7938], ["O", 0.9548, 0.3659, 0.6924], ["O", 0.8515, 0.7571, 0.7389], ["O", 0.1925, 0.9987, 0.9255], ["O", 0.8335, 0.142, 0.9612], ["O", 0.2535, 0.8227, 0.865], ["Si", 0.6461, 0.7453, 0.9322], ["Al", 0.169, 0.1439, 0.9427], ["O", 0.0549, 0.0178, 0.6394], ["Si", 0.2081, 0.9137, 0.8937], ["O", 0.1078, 0.7347, 0.9087], ["O", 0.1693, 0.8548, 0.6395], ["Al", 0.0409, 0.6908, 0.9469], ["O", 0.3234, 0.1543, 0.9654], ["Al", 0.6731, 0.1468, 0.8177], ["Si", 0.7298, 0.5147, 0.6637], ["O", 0.4881, 0.0123, 0.9634], ["O", 0.3532, 0.6744, 0.6379], ["O", 0.4546, 0.8188, 0.8078], ["Al", 0.4819, 0.6887, 0.7383], ["Si", 0.3572, 0.808, 0.7784], ["Al", 0.7864, 0.287, 0.7093], ["O", 0.1128, 0.9696, 0.8759], ["O", 0.6873, 0.3779, 0.6378], ["O", 0.5076, 0.0587, 0.841], ["O", 0.879, 0.9859, 0.8656], ["Al", 0.4899, 0.1251, 0.7603], ["O", 0.0933, 0.9356, 0.7683], ["Al", 0.7693, 0.3986, 0.7708], ["O", 0.4808, 0.6663, 0.9194], ["O", 0.7547, 0.1402, 0.7326], ["Al", 0.848, 0.8155, 0.6997], ["O", 0.4554, 0.3765, 0.8133], ["O", 0.1944, 0.3193, 0.964], ["O", 0.2291, 0.8259, 0.7964], ["Al", 0.3562, 0.2006, 0.8244], ["O", 0.6875, 0.6152, 0.9292], ["O", 0.6378, 0.8579, 0.7556], ["O", 0.4854, 0.213, 0.7302], ["Al", 0.7113, 0.5644, 0.737], ["O", 0.5403, 0.5555, 0.7352], ["O", 0.1281, 0.2342, 0.8637], ["Si", 0.1426, 0.9604, 0.663], ["O", 0.4801, 0.4847, 0.9649], ["O", 0.4744, 0.494, 0.6367], ["O", 0.7048, 0.1221, 0.8812], ["Al", 0.4651, 0.2029, 0.6927], ["O", 0.9832, 0.5855, 0.8506], ["Al", 0.8784, 0.0364, 0.939], ["O", 0.6797, 0.5033, 0.7755], ["O", 0.7083, 0.6375, 0.6898], ["Si", 0.0165, 0.5171, 0.6747], ["O", 0.0054, 0.0196, 0.9648], ["Si", 0.8655, 0.4935, 0.8266], ["Si", 0.9263, 0.8936, 0.764], ["Al", 0.6647, 0.8407, 0.7973], ["O", 0.5827, 0.6568, 0.8077], ["O", 0.4376, 0.9458, 0.7575], ["O", 0.1941, 0.8389, 0.9657], ["O", 0.1752, 0.6443, 0.6838], ["Si", 0.6073, 0.0562, 0.6601], ["O", 0.7546, 0.8947, 0.9164], ["Al", 0.3266, 0.5006, 0.9442], ["O", 0.0174, 0.8743, 0.6865], ["O", 0.0112, 0.4958, 0.6385], ["O", 0.5746, 0.3967, 0.683], ["O", 0.2603, 0.5729, 0.8706], ["Al", 0.3611, 0.7248, 0.6749], ["O", 0.7657, 0.9209, 0.703], ["Al", 0.5303, 0.1325, 0.8777], ["O", 0.761, 0.1114, 0.6404], ["Si", 0.6063, 0.5209, 0.8066], ["O", 0.7152, 0.0071, 0.822], ["O", 0.6604, 0.3799, 0.9634], ["O", 0.0158, 0.5284, 0.9624], ["O", 0.4937, 0.0492, 0.6351], ["O", 0.6588, 0.8064, 0.9654], ["Al", 0.5009, 0.5216, 0.6963], ["O", 0.5317, 0.8179, 0.8652], ["Al", 0.715, 0.9744, 0.8621], ["O", 0.6647, 0.338, 0.8844], ["Al", 0.1519, 0.3839, 0.8836], ["O", 0.0322, 0.1179, 0.9141], ["O", 0.8786, 0.5445, 0.6797], ["Al", 0.1222, 0.6289, 0.8755], ["O", 0.7755, 0.426, 0.733], ["Si", 0.5905, 0.4545, 0.9433], ["O", 0.1799, 0.3401, 0.6365], ["O", 0.5207, 0.5193, 0.8725], ["Al", 0.3417, 0.0081, 0.9456], ["Al", 0.8199, 0.3141, 0.8764], ["O", 0.4403, 0.6554, 0.7001], ["O", 0.7946, 0.6506, 0.638], ["Al", 0.4113, 0.8602, 0.8427], ["Si", 0.5273, 0.3791, 0.8821], ["O", 0.3177, 0.632, 0.9653], ["O", 0.7279, 0.5196, 0.8296], ["O", 0.6311, 0.183, 0.6839], ["O", 0.3409, 0.2179, 0.6355], ["O", 0.8384, 0.8562, 0.7939], ["Si", 0.0398, 0.0725, 0.8775], ["O", 0.3381, 0.6711, 0.7601], ["O", 0.9997, 0.4127, 0.8885], ["O", 0.3312, 0.371, 0.6848], ["O", 0.8943, 0.6945, 0.9645], ["O", 0.5169, 0.9021, 0.6751], ["Si", 0.7678, 0.9967, 0.7336], ["Si", 0.3251, 0.3502, 0.6505], ["O", 0.4241, 0.2284, 0.8637], ["O", 0.1848, 0.0414, 0.8234], ["O", 0.8002, 0.3143, 0.8371], ["O", 0.9198, 0.0295, 0.7493], ["Si", 0.2075, 0.9689, 0.7941], ["Al", 0.447, 0.6339, 0.8803], ["O", 0.3709, 0.1147, 0.7889], ["O", 0.4884, 0.3476, 0.9176], ["O", 0.3946, 0.0106, 0.9036]]}, "structure_after_r2scan": {"lattice_angstrom": [[9.228, 5.328, 0.0], [-9.228, 5.328, 0.0], [0.0, 0.0, 45.524]], "sites_fractional": [["Si", 0.9997, 0.5002, 0.6037], ["Si", 0.1649, 0.8356, 0.6037], ["Si", 0.0118, 0.0029, 0.6044], ["Si", 0.1624, 0.3335, 0.6009], ["Si", 0.3326, 0.6669, 0.6034], ["Si", 0.3346, 0.1761, 0.6004], ["Si", 0.4931, 0.4997, 0.6009], ["Si", 0.6653, 0.8349, 0.5957], ["Si", 0.4955, 0.011, 0.6007], ["Si", 0.6698, 0.3442, 0.6027], ["Si", 0.8305, 0.6645, 0.6023], ["Si", 0.8164, 0.1573, 0.6057], ["C", 0.1669, 0.6691, 0.5897], ["C", 0.3277, 0.0032, 0.5879], ["C", 0.1651, 0.1689, 0.587], ["C", 0.3294, 0.5019, 0.5871], ["C", 0.4993, 0.8395, 0.589], ["C", 0.5029, 0.3389, 0.5871], ["C", 0.6628, 0.6668, 0.5883], ["C", 0.8372, 0.0014, 0.591], ["C", 0.6657, 0.1728, 0.5883], ["C", 0.8367, 0.5037, 0.5878], ["C", 0.9974, 0.8326, 0.5891], ["C", 0.9908, 0.3274, 0.5905], ["Si", 0.1661, 0.6668, 0.5477], ["Si", 0.3318, 0.0007, 0.5467], ["Si", 0.1663, 0.1665, 0.5465], ["Si", 0.3321, 0.4999, 0.5465], ["Si", 0.4993, 0.834, 0.5464], ["Si", 0.5006, 0.334, 0.5464], ["Si", 0.6658, 0.6659, 0.5461], ["Si", 0.8353, 0.0011, 0.547], ["Si", 0.6675, 0.1692, 0.5471], ["Si", 0.8347, 0.5007, 0.547], ["Si", 0.0, 0.8329, 0.5475], ["Si", 0.9971, 0.3316, 0.5478], ["C", 0.1667, 0.5, 0.533], ["C", 0.3333, 0.8333, 0.533], ["C", 0.1667, 1.0, 0.533], ["C", 0.3333, 0.3333, 0.533], ["C", 0.5, 0.6667, 0.533], ["C", 0.5, 0.1667, 0.533], ["C", 0.6667, 0.5, 0.533], ["C", 0.8333, 0.8333, 0.533], ["C", 0.6667, 1.0, 0.533], ["C", 0.8333, 0.3333, 0.533], ["C", 0.0, 0.6667, 0.533], ["C", 0.0, 0.1667, 0.533], ["Si", 0.1667, 0.5, 0.4914], ["Si", 0.3333, 0.8333, 0.4914], ["Si", 0.1667, 1.0, 0.4914], ["Si", 0.3333, 0.3333, 0.4914], ["Si", 0.5, 0.6667, 0.4914], ["Si", 0.5, 0.1667, 0.4914], ["Si", 0.6667, 0.5, 0.4914], ["Si", 0.8333, 0.8333, 0.4914], ["Si", 0.6667, 1.0, 0.4914], ["Si", 0.8333, 0.3333, 0.4914], ["Si", 0.0, 0.6667, 0.4914], ["Si", 0.0, 0.1667, 0.4914], ["C", 0.1667, 0.6667, 0.4775], ["C", 0.3333, 0.0, 0.4775], ["C", 0.1667, 0.1667, 0.4775], ["C", 0.3333, 0.5, 0.4775], ["C", 0.5, 0.8333, 0.4775], ["C", 0.5, 0.3333, 0.4775], ["C", 0.6667, 0.6667, 0.4775], ["C", 0.8333, 0.0, 0.4775], ["C", 0.6667, 0.1667, 0.4775], ["C", 0.8333, 0.5, 0.4775], ["C", 0.0, 0.8333, 0.4775], ["C", 0.0, 0.3333, 0.4775], ["Si", 0.1667, 0.6667, 0.436], ["Si", 0.3333, 0.0, 0.436], ["Si", 0.1667, 0.1667, 0.436], ["Si", 0.3333, 0.5, 0.436], ["Si", 0.5, 0.8333, 0.436], ["Si", 0.5, 0.3333, 0.436], ["Si", 0.6667, 0.6667, 0.436], ["Si", 0.8333, 0.0, 0.436], ["Si", 0.6667, 0.1667, 0.436], ["Si", 0.8333, 0.5, 0.436], ["Si", 0.0, 0.8333, 0.436], ["Si", 0.0, 0.3333, 0.436], ["C", 1.0, 0.5, 0.4223], ["C", 0.1667, 0.8333, 0.4223], ["C", 0.0, 0.0, 0.4223], ["C", 0.1667, 0.3333, 0.4223], ["C", 0.3333, 0.6667, 0.4223], ["C", 0.3333, 0.1667, 0.4223], ["C", 0.5, 0.5, 0.4223], ["C", 0.6667, 0.8333, 0.4223], ["C", 0.5, 1.0, 0.4223], ["C", 0.6667, 0.3333, 0.4223], ["C", 0.8333, 0.6667, 0.4223], ["C", 0.8333, 0.1667, 0.4223], ["Si", 1.0, 0.5, 0.3807], ["Si", 0.1667, 0.8333, 0.3807], ["Si", 0.0, 0.0, 0.3807], ["Si", 0.1667, 0.3333, 0.3807], ["Si", 0.3333, 0.6667, 0.3807], ["Si", 0.3333, 0.1667, 0.3807], ["Si", 0.5, 0.5, 0.3807], ["Si", 0.6667, 0.8333, 0.3807], ["Si", 0.5, 1.0, 0.3807], ["Si", 0.6667, 0.3333, 0.3807], ["Si", 0.8333, 0.6667, 0.3807], ["Si", 0.8333, 0.1667, 0.3807], ["C", 0.1667, 0.6667, 0.3669], ["C", 0.3333, 0.0, 0.3669], ["C", 0.1667, 0.1667, 0.3669], ["C", 0.3333, 0.5, 0.3669], ["C", 0.5, 0.8333, 0.3669], ["C", 0.5, 0.3333, 0.3669], ["C", 0.6667, 0.6667, 0.3669], ["C", 0.8333, 0.0, 0.3669], ["C", 0.6667, 0.1667, 0.3669], ["C", 0.8333, 0.5, 0.3669], ["C", 0.0, 0.8333, 0.3669], ["C", 0.0, 0.3333, 0.3669], ["H", 0.1667, 0.6667, 0.3434], ["H", 0.3333, 0.0, 0.3434], ["H", 0.1667, 0.1667, 0.3434], ["H", 0.3333, 0.5, 0.3434], ["H", 0.5, 0.8333, 0.3434], ["H", 0.5, 0.3333, 0.3434], ["H", 0.6667, 0.6667, 0.3434], ["H", 0.8333, 0.0, 0.3434], ["H", 0.6667, 0.1667, 0.3434], ["H", 0.8333, 0.5, 0.3434], ["H", 0.0, 0.8333, 0.3434], ["H", 0.0, 0.3333, 0.3434], ["Si", 0.0026, 0.4993, 0.9981], ["Si", 0.1732, 0.8319, 0.0021], ["Si", 0.9987, 0.9973, 0.0016], ["Si", 0.1698, 0.3271, 0.9991], ["Si", 0.3296, 0.6593, 0.9999], ["Si", 0.3317, 0.161, 0.0019], ["Si", 0.4974, 0.4952, 0.0024], ["Si", 0.6643, 0.8245, 0.0008], ["Si", 0.5009, 1.0, 0.9986], ["Si", 0.6678, 0.339, 0.999], ["Si", 0.8465, 0.6691, 0.9992], ["Si", 0.8329, 0.1601, 0.9969], ["C", 0.1667, 0.6629, 0.0145], ["C", 0.3368, 0.9988, 0.015], ["C", 0.1662, 0.1631, 0.0146], ["C", 0.3325, 0.4953, 0.0146], ["C", 0.4992, 0.8305, 0.0125], ["C", 0.4988, 0.3295, 0.0141], ["C", 0.6703, 0.6608, 0.0132], ["C", 0.8302, 0.9948, 0.0137], ["C", 0.6696, 0.1689, 0.0111], ["C", 0.8361, 0.4985, 0.0134], ["C", 0.0057, 0.8354, 0.0145], ["C", 0.0013, 0.3295, 0.0109], ["Si", 0.1664, 0.6656, 0.0554], ["Si", 0.3339, 0.9996, 0.0558], ["Si", 0.1664, 0.1662, 0.0557], ["Si", 0.3325, 0.4989, 0.0557], ["Si", 0.4994, 0.8331, 0.0547], ["Si", 0.4999, 0.3325, 0.0557], ["Si", 0.6678, 0.6654, 0.0552], ["Si", 0.8324, 0.9993, 0.0552], ["Si", 0.6677, 0.1675, 0.0541], ["Si", 0.8339, 0.4996, 0.0549], ["Si", 0.0009, 0.8336, 0.0556], ["Si", 0.0001, 0.3327, 0.054], ["C", 0.1667, 0.5, 0.069], ["C", 0.3333, 0.8333, 0.069], ["C", 0.1667, 1.0, 0.069], ["C", 0.3333, 0.3333, 0.069], ["C", 0.5, 0.6667, 0.069], ["C", 0.5, 0.1667, 0.069], ["C", 0.6667, 0.5, 0.069], ["C", 0.8333, 0.8333, 0.069], ["C", 0.6667, 1.0, 0.069], ["C", 0.8333, 0.3333, 0.069], ["C", 0.0, 0.6667, 0.069], ["C", 0.0, 0.1667, 0.069], ["Si", 0.1667, 0.5, 0.1106], ["Si", 0.3333, 0.8333, 0.1106], ["Si", 0.1667, 1.0, 0.1106], ["Si", 0.3333, 0.3333, 0.1106], ["Si", 0.5, 0.6667, 0.1106], ["Si", 0.5, 0.1667, 0.1106], ["Si", 0.6667, 0.5, 0.1106], ["Si", 0.8333, 0.8333, 0.1106], ["Si", 0.6667, 1.0, 0.1106], ["Si", 0.8333, 0.3333, 0.1106], ["Si", 0.0, 0.6667, 0.1106], ["Si", 0.0, 0.1667, 0.1106], ["C", 0.1667, 0.6667, 0.1245], ["C", 0.3333, 0.0, 0.1245], ["C", 0.1667, 0.1667, 0.1245], ["C", 0.3333, 0.5, 0.1245], ["C", 0.5, 0.8333, 0.1245], ["C", 0.5, 0.3333, 0.1245], ["C", 0.6667, 0.6667, 0.1245], ["C", 0.8333, 0.0, 0.1245], ["C", 0.6667, 0.1667, 0.1245], ["C", 0.8333, 0.5, 0.1245], ["C", 0.0, 0.8333, 0.1245], ["C", 0.0, 0.3333, 0.1245], ["Si", 0.1667, 0.6667, 0.1659], ["Si", 0.3333, 0.0, 0.1659], ["Si", 0.1667, 0.1667, 0.1659], ["Si", 0.3333, 0.5, 0.1659], ["Si", 0.5, 0.8333, 0.1659], ["Si", 0.5, 0.3333, 0.1659], ["Si", 0.6667, 0.6667, 0.1659], ["Si", 0.8333, 0.0, 0.1659], ["Si", 0.6667, 0.1667, 0.1659], ["Si", 0.8333, 0.5, 0.1659], ["Si", 0.0, 0.8333, 0.1659], ["Si", 0.0, 0.3333, 0.1659], ["C", 1.0, 0.5, 0.1796], ["C", 0.1667, 0.8333, 0.1796], ["C", 0.0, 0.0, 0.1796], ["C", 0.1667, 0.3333, 0.1796], ["C", 0.3333, 0.6667, 0.1796], ["C", 0.3333, 0.1667, 0.1796], ["C", 0.5, 0.5, 0.1796], ["C", 0.6667, 0.8333, 0.1796], ["C", 0.5, 1.0, 0.1796], ["C", 0.6667, 0.3333, 0.1796], ["C", 0.8333, 0.6667, 0.1796], ["C", 0.8333, 0.1667, 0.1796], ["Si", 1.0, 0.5, 0.2212], ["Si", 0.1667, 0.8333, 0.2212], ["Si", 0.0, 0.0, 0.2212], ["Si", 0.1667, 0.3333, 0.2212], ["Si", 0.3333, 0.6667, 0.2212], ["Si", 0.3333, 0.1667, 0.2212], ["Si", 0.5, 0.5, 0.2212], ["Si", 0.6667, 0.8333, 0.2212], ["Si", 0.5, 1.0, 0.2212], ["Si", 0.6667, 0.3333, 0.2212], ["Si", 0.8333, 0.6667, 0.2212], ["Si", 0.8333, 0.1667, 0.2212], ["C", 0.1667, 0.6667, 0.2351], ["C", 0.3333, 0.0, 0.2351], ["C", 0.1667, 0.1667, 0.2351], ["C", 0.3333, 0.5, 0.2351], ["C", 0.5, 0.8333, 0.2351], ["C", 0.5, 0.3333, 0.2351], ["C", 0.6667, 0.6667, 0.2351], ["C", 0.8333, 0.0, 0.2351], ["C", 0.6667, 0.1667, 0.2351], ["C", 0.8333, 0.5, 0.2351], ["C", 0.0, 0.8333, 0.2351], ["C", 0.0, 0.3333, 0.2351], ["H", 0.1667, 0.6667, 0.2586], ["H", 0.3333, 0.0, 0.2586], ["H", 0.1667, 0.1667, 0.2586], ["H", 0.3333, 0.5, 0.2586], ["H", 0.5, 0.8333, 0.2586], ["H", 0.5, 0.3333, 0.2586], ["H", 0.6667, 0.6667, 0.2586], ["H", 0.8333, 0.0, 0.2586], ["H", 0.6667, 0.1667, 0.2586], ["H", 0.8333, 0.5, 0.2586], ["H", 0.0, 0.8333, 0.2586], ["H", 0.0, 0.3333, 0.2586], ["O", 0.2882, 0.0581, 0.6801], ["O", 0.6363, 0.186, 0.7845], ["O", 0.2702, 0.4286, 0.9094], ["O", 0.8969, 0.4622, 0.7944], ["O", 0.9467, 0.3563, 0.6917], ["O", 0.8374, 0.7285, 0.7381], ["O", 0.1857, 0.987, 0.9256], ["O", 0.8309, 0.1366, 0.9614], ["O", 0.2393, 0.8067, 0.8649], ["Si", 0.6474, 0.7384, 0.9322], ["Al", 0.1625, 0.1286, 0.9434], ["O", 0.0521, 0.0118, 0.6393], ["Si", 0.1967, 0.8972, 0.8939], ["O", 0.0958, 0.7197, 0.9088], ["O", 0.1664, 0.8495, 0.6394], ["Al", 0.0342, 0.6819, 0.9471], ["O", 0.3176, 0.1439, 0.9654], ["Al", 0.6571, 0.1176, 0.8184], ["Si", 0.7265, 0.5099, 0.6631], ["O", 0.4849, 0.0068, 0.9634], ["O", 0.3499, 0.6691, 0.6379], ["O", 0.4451, 0.7955, 0.8078], ["Al", 0.4734, 0.6693, 0.7382], ["Si", 0.3442, 0.7798, 0.7786], ["Al", 0.7815, 0.2702, 0.7096], ["O", 0.0991, 0.9525, 0.8767], ["O", 0.6817, 0.3723, 0.6379], ["O", 0.4917, 0.0323, 0.8412], ["O", 0.8732, 0.9809, 0.866], ["Al", 0.4713, 0.0956, 0.7604], ["O", 0.0733, 0.8968, 0.7697], ["Al", 0.7515, 0.3658, 0.7714], ["O", 0.482, 0.6618, 0.9205], ["O", 0.7541, 0.1243, 0.7329], ["Al", 0.8392, 0.7968, 0.6989], ["O", 0.4365, 0.3438, 0.8137], ["O", 0.194, 0.3155, 0.9627], ["O", 0.2162, 0.7944, 0.7974], ["Al", 0.3404, 0.1684, 0.8248], ["O", 0.6844, 0.6052, 0.9287], ["O", 0.6265, 0.8388, 0.7558], ["O", 0.4768, 0.1921, 0.7309], ["Al", 0.6987, 0.5354, 0.7387], ["O", 0.5376, 0.5412, 0.734], ["O", 0.1287, 0.2224, 0.8643], ["Si", 0.1373, 0.9527, 0.663], ["O", 0.478, 0.48, 0.9648], ["O", 0.4731, 0.4871, 0.6369], ["O", 0.6876, 0.0976, 0.8816], ["Al", 0.4613, 0.1928, 0.6933], ["O", 0.9628, 0.5612, 0.8512], ["Al", 0.8744, 0.0305, 0.9393], ["O", 0.6585, 0.4686, 0.776], ["O", 0.6952, 0.6332, 0.6845], ["Si", 0.0094, 0.5104, 0.6749], ["O", 0.0002, 0.0126, 0.965], ["Si", 0.846, 0.4658, 0.8271], ["Si", 0.9086, 0.8607, 0.7645], ["Al", 0.6456, 0.8113, 0.7979], ["O", 0.5614, 0.6249, 0.8069], ["O", 0.4172, 0.916, 0.757], ["O", 0.1897, 0.8304, 0.9656], ["O", 0.1698, 0.6354, 0.684], ["Si", 0.6037, 0.0458, 0.6601], ["O", 0.7562, 0.8873, 0.9162], ["Al", 0.3257, 0.498, 0.9441], ["O", 0.0115, 0.865, 0.6864], ["O", 0.0038, 0.4916, 0.6387], ["O", 0.5756, 0.3874, 0.6847], ["O", 0.2422, 0.5589, 0.8676], ["Al", 0.3563, 0.715, 0.675], ["O", 0.7607, 0.9045, 0.7036], ["Al", 0.5164, 0.1087, 0.8778], ["O", 0.7573, 0.103, 0.6403], ["Si", 0.5857, 0.4895, 0.807], ["O", 0.7007, 0.9792, 0.823], ["O", 0.6568, 0.3732, 0.9632], ["O", 0.0097, 0.5205, 0.9626], ["O", 0.4903, 0.0394, 0.6353], ["O", 0.6635, 0.8038, 0.9653], ["Al", 0.4997, 0.5139, 0.6949], ["O", 0.5162, 0.7912, 0.8661], ["Al", 0.7001, 0.9488, 0.8633], ["O", 0.6503, 0.3158, 0.8851], ["Al", 0.1391, 0.3715, 0.8823], ["O", 0.0313, 0.1134, 0.9146], ["O", 0.8738, 0.5412, 0.6806], ["Al", 0.1082, 0.6154, 0.8746], ["O", 0.767, 0.4038, 0.7339], ["Si", 0.5849, 0.4454, 0.9431], ["O", 0.1794, 0.3357, 0.6365], ["O", 0.5063, 0.4971, 0.8725], ["Al", 0.3365, 0.9966, 0.9455], ["Al", 0.8039, 0.2899, 0.8771], ["O", 0.4332, 0.6429, 0.7001], ["O", 0.801, 0.6446, 0.637], ["Al", 0.3974, 0.8323, 0.8432], ["Si", 0.5141, 0.3575, 0.8822], ["O", 0.3136, 0.6271, 0.9652], ["O", 0.7082, 0.4914, 0.8301], ["O", 0.6269, 0.171, 0.6843], ["O", 0.3388, 0.2109, 0.6355], ["O", 0.8166, 0.8202, 0.7939], ["Si", 0.0334, 0.0613, 0.878], ["O", 0.3286, 0.6434, 0.7606], ["O", 0.9834, 0.3876, 0.8888], ["O", 0.3302, 0.3614, 0.6846], ["O", 0.8902, 0.6897, 0.9646], ["O", 0.5139, 0.892, 0.6754], ["Si", 0.761, 0.977, 0.7344], ["Si", 0.3231, 0.3426, 0.6503], ["O", 0.4102, 0.2036, 0.8645], ["O", 0.1706, 0.008, 0.8245], ["O", 0.7819, 0.2875, 0.8378], ["O", 0.9093, 0.0021, 0.7508], ["Si", 0.1909, 0.9351, 0.7951], ["Al", 0.4219, 0.6018, 0.8829], ["O", 0.3516, 0.0829, 0.7889], ["O", 0.4775, 0.335, 0.9182], ["O", 0.3826, 0.9892, 0.904]]}, "definitions": "The barrier for holes is the channel's valence edge less the insulator's, and that for electrons is the insulator's conduction edge less the channel's. By our own rule, the glass's valence edge passes over one filled level for every 20 anions, which in oxides usually puts it 0.2 to 0.7 eV under the highest, and with nitrogen can put it further. Its conduction edge passes over up to as many empty levels that are spread over fewer than ten atoms.", "notes_on_the_results": {"known_limit": "Against 12 measured cases on GaN and SiC, ten of this method's conduction edges were within about 0.8 eV, as often high as low. MgO's was about 3 eV too low, and that of an oxide of Al and Ti 1.5 eV too high. So a change in the barrier for electrons between insulators was no better than predicting none. "}, "run_times": ["r²SCAN and HSE06 on the channel's crystal (8 atoms): 8 s on 16 vCPUs (Intel Xeon).", "melt, quench and vibrations of the glass with PET-MAD, 6 runs (116 atoms): 2,317 to 2,415 s each on 4 vCPUs (AMD EPYC).", "r²SCAN relaxation of the glass in the DFT code, 6 runs (116 atoms): 118 to 211 s each on 16 vCPUs (AMD EPYC, Intel Xeon).", "levels of the glass in the DFT code, once with HSE06 and twice with dielectric-dependent PBE0, 6 runs (116 atoms): 167 to 314 s each on 16 vCPUs (AMD EPYC, Intel Xeon).", "melt and quench of the insulator on the channel with PET-MAD, 10 runs (288 atoms): 636 to 1,595 s each on 16 vCPUs (AMD EPYC, Intel Xeon).", "r²SCAN relaxation of the stack in the DFT code, 10 runs (384 atoms): 119 to 288 s each on 16 vCPUs (AMD EPYC, Intel Xeon)."]}